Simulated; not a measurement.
{"formula": "PdHg4", "space_group": "Im-3m", "property": "Bader charges", "method": {"name": "r²SCAN, with Bader's analysis of the density", "program": "our DFT code", "known_error": "In our tests on over 100 crystals, our DFT code's and VASP's mean charges of an element differed by 0.01 e in the median, and by about 0.3 e at most, in perchlorates, where our DFT code's match a calculation with all the electrons."}, "notes": ["A Bader charge is not an oxidation state: in a salt it's usually smaller, and in an alloy it also counts how the atoms share the space.", "Our own script averages the atoms' charges, and gives any maximum of the density on a bond between two like atoms of a non-metal or metalloid to those atoms.", "Electrons between the atoms, as in an electride, count as an atom's unless the density has a maximum there.", "The values leave out spin–orbit coupling."], "values": {"mean_charges_e": {"Pd": -0.16, "Hg": 0.04}, "mean_basin_volumes_Å3": {"Pd": 17.3, "Hg": 26.7}}, "structure": {"cell": {"a": 6.282}, "sites": [["Pd", "2a", 0, 0, 0], ["Hg", "8c", 0.25, 0.25, 0.25]], "relaxed_in": "r²SCAN", "starting_structure": "a calculated one, made by putting other elements into a structure from the Materials Project or the Crystallography Open Database and relaxing it with the learned potential PET-OMat"}, "ground_state": {"method": "r²SCAN", "program": "our DFT code", "energy_above_hull_meV_per_atom": 0, "magnetic_order": "none"}, "run_times": {"this_property": ["Our DFT code, r²SCAN single point with Bader charges (5 atoms, 9×9×9 k-mesh): 11 s on 4 vCPUs (Intel Xeon)."]}}